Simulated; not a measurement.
{"formula": "La6SnP4", "space_group": "Cmcm", "property": "surface energy and work function", "of": {"face": "(0 1 0)", "termination": "2 La, with LaSn at 0.88 Å beneath it as cut"}, "method": {"name": "r²SCAN+rVV10 on a slab", "program": "dft", "known_error": "In our r²SCAN tests on four faces of Fe and Ni, work functions were 0.25 to 1.0 eV too low, and Fe's mean surface energy matched measurement; other magnets' are untested."}, "notes": ["The slab was started in the crystal's magnetic order, and no other was tried at the face.", "The surface stress is rough: in our test on one face of a metal, it went from 0.8 to 1.9 N/m with the mesh and the thickness.", "The slab is bare and stoichiometric. A learned potential (PET-OMat) chose its cut and starting positions, from which r²SCAN+rVV10 relaxed it, with its middle held. A reconstruction may have been missed, and no other thickness was tried.", "The values leave out spin–orbit coupling.", "The remaining notes are on the crystal's structure and ground state.", "r²SCAN+rVV10 can give a metal moments that are too large, or that the real one lacks, and can choose the wrong order."], "caution": "Some of these results are doubtful; see the notes after them.", "values": {"surface_energy_J_per_m2": 1.43, "work_function_eV": 3.18, "tensile_surface_stress_averaged_over_directions_N_per_m": -0.6, "outer_atoms_move_out_from_slab_middle_A": {"La": -0.17}}, "structure": {"cell": {"a": 4.307, "b": 14.048, "c": 21.86}, "sites": [["La", "4a", 0, 0, 0], ["La", "4c", 0, 0.1648, 0.25], ["La", "8f", 0, 0.2737, 0.5818], ["La", "8f", 0, 0.4572, 0.1595], ["Sn", "4c", 0, 0.8371, 0.25], ["P", "8f", 0, 0.0908, 0.1245], ["P", "8f", 0, 0.3621, 0.0416]], "relaxed_in": "r²SCAN+rVV10", "starting_structure": "a calculated one from the Alexandria database", "slab": {"atoms": 44, "thickness_A": 14.0, "surface_cell": {"a": 4.31, "b": 21.86, "gamma": 90.0}}}, "ground_state": {"method": "r²SCAN+rVV10", "program": "dft", "energy_above_hull_meV_per_atom": 2, "magnetic_order": "ferromagnetic", "kind_of_order_is_decided_in_this_method": false}, "notes_on_the_results": {"notes": ["Relaxing moves Sn atoms by up to 1.0 Å, so the values are of a face that has rearranged, and may no longer end as it was cut.", "The cut breaks 8.5 La–P (3.01 Å) and 8.5 La–Sn (3.24 to 3.99 Å) bonds per nm², for the two new faces together.", "Another cut of this face gives 1.44 J/m².", "The remaining notes are on the crystal's structure and ground state.", "The magnetic order is undecided, since a rougher run with opposed spins, which are slight within the atomic spheres, ended near or below parallel spins and wasn't followed up."]}, "run_times": {"this_property": ["The learned potential PET-OMat, first guess at the structure, which DFT may not use (22 atoms): 12 s on 4 vCPUs (AMD EPYC).", "The learned potential PET-OMat, screening and relaxations of candidate slabs, 5 runs: from 9 s (at most 96 atoms) to 4.4 min (at most 96 atoms, 13 faces) on 16 vCPUs, summing to 7.7 min.", "r²SCAN+rVV10 relaxation in a fixed cell, 4 runs (spin-polarised, cell with vacuum): from 3.0 min (22 atoms, 45 k-points, 5 steps) to 16 min (44 atoms, 18 k-points, 8 steps) on 16 vCPUs (AMD EPYC), summing to 28 min.", "r²SCAN+rVV10 relaxation in a fixed cell (110 atoms, 6 k-points, spin-polarised, cell with vacuum, 6 steps): 4.2 min on 32 vCPUs (AMD EPYC).", "r²SCAN+rVV10 single point, 9 runs (spin-polarised): from 96 s (22 atoms, 312 k-points) to 7.4 min (22 atoms, 372 k-points) on 16 vCPUs, summing to 44 min.", "Together these used 24 vCPU-hours.", "These runs were for 5 cuts of its faces together."]}}